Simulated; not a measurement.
{"formula": "Pr2Ti2O7", "space_group": "P2_1", "property": "relaxed structure and formation energy", "method": {"name": "r²SCAN", "program": "our DFT code", "known_error": "On compounds of trivalent lanthanides with 4f in the core in our tests, it missed measured volumes by 1.5% and five formation enthalpies by 0.1 eV per atom on average. Its competing phases and elements may have used any of our builds. Put on one zero, their energies agreed within 0.13 meV per atom in nine of ten, but about one magnetic run in fifty ended in another state."}, "notes": ["A learned potential took the relaxation's first steps, and DFT finished it. No distortion of lower symmetry was looked for, except any that an order of spins or orbitals brings, so the crystal may be unstable against one.", "The hull is built from a list of measured and predicted phases of these elements, in the same method. Most of those were relaxed by a learned potential and then loosely by DFT, which in a few left the potential's cell as it was.", "A label such as Pr1 counts that element's sites, in the structure's order.", "The formation energy is relative to double hcp Pr, ω-Ti (lower in r²SCAN than its usual form) and O₂ molecules.", "Pr is calculated as trivalent, with its 4f electrons held in the core, so their moment and levels are left out. Its PAW file is pslibrary's, regenerated with an added f projector that was set by agreement with VASP.", "Holding 4f in the core leaves false steps in formation energy from one lanthanide to the next. In our tests against measurement, and relative to La₂O₃, the sesquioxides in plain r²SCAN are bound too weakly by 0.4 eV for each Pr, 0.25 for Nd and 0.1 for Sm, and too strongly by up to 0.1 for Tb to Er and 0.2 for Tm. Gd's and Lu's, with 4f in the valence, are 0.15 and 0.2 too weak on that scale. The steps are smaller in alloys. The energy above the hull mostly cancels these steps. A frozen 4f shell overstates the lanthanides' contraction. In our r²SCAN tests against measured cells, insulators' volumes were typically 2% too large with Pr or Nd and 1 to 2% too small with Dy to Tm, against 0.5% too large with Y, La or Lu. Pr's filled 4f level can really lie above the anions' bands, and narrow the gap greatly. Pr₂O₃'s measured optical gap is 3.9 eV (quoted by Boust et al., arXiv:2110.00400), while in our test HSE06 gave 5.3 with Pr's 4f shell frozen.", "The gap in r²SCAN is usually too narrow, unless a real 4f level lies inside it."], "structure": {"cell": {"a": 7.717, "b": 5.527, "c": 13.125, "beta": 98.52}, "sites": [["Pr", "2a", 0.1461, 0, 0.0742], ["Pr", "2a", 0.2285, 0.5979, 0.408], ["Pr", "2a", 0.2806, 0.1073, 0.6185], ["Pr", "2a", 0.3503, 0.565, 0.8824], ["Ti", "2a", 0.0316, 0.5932, 0.6194], ["Ti", "2a", 0.0737, 0.0652, 0.8207], ["Ti", "2a", 0.4154, 0.5583, 0.1743], ["Ti", "2a", 0.4722, 0.0951, 0.3783], ["O", "2a", 0.0248, 0.9064, 0.6844], ["O", "2a", 0.0396, 0.3387, 0.5181], ["O", "2a", 0.0796, 0.8008, 0.906], ["O", "2a", 0.1125, 0.3954, 0.7264], ["O", "2a", 0.1286, 0.2824, 0.9282], ["O", "2a", 0.1741, 0.6538, 0.1958], ["O", "2a", 0.2231, 0.0474, 0.392], ["O", "2a", 0.273, 0.6786, 0.5928], ["O", "2a", 0.3272, 0.0083, 0.8065], ["O", "2a", 0.3754, 0.2801, 0.1099], ["O", "2a", 0.4089, 0.7673, 0.0597], ["O", "2a", 0.4343, 0.4108, 0.3174], ["O", "2a", 0.4702, 0.3388, 0.5201], ["O", "2a", 0.4993, 0.9007, 0.2705]], "relaxed_in": "r²SCAN", "before_relaxation": {"source": "a calculated one from the Materials Project", "space_group": "P2_1", "cell": {"a": 7.72, "b": 5.519, "c": 13.117, "beta": 98.52}, "sites": [["Pr", "2a", 0.1459, 0, 0.074], ["Pr", "2a", 0.2284, 0.5955, 0.4074], ["Pr", "2a", 0.2806, 0.1051, 0.6188], ["Pr", "2a", 0.3505, 0.5643, 0.883], ["Ti", "2a", 0.0313, 0.5916, 0.6186], ["Ti", "2a", 0.0746, 0.0652, 0.8205], ["Ti", "2a", 0.4152, 0.5587, 0.1747], ["Ti", "2a", 0.4723, 0.0932, 0.3791], ["O", "2a", 0.0242, 0.904, 0.6842], ["O", "2a", 0.0397, 0.3333, 0.5177], ["O", "2a", 0.0801, 0.7992, 0.9064], ["O", "2a", 0.1127, 0.3919, 0.7264], ["O", "2a", 0.1287, 0.2823, 0.9288], ["O", "2a", 0.1743, 0.6534, 0.1961], ["O", "2a", 0.2233, 0.0434, 0.3924], ["O", "2a", 0.2729, 0.6759, 0.5923], ["O", "2a", 0.3269, 0.0059, 0.8062], ["O", "2a", 0.3758, 0.2776, 0.11], ["O", "2a", 0.4089, 0.7667, 0.0592], ["O", "2a", 0.4344, 0.4089, 0.3177], ["O", "2a", 0.4696, 0.3336, 0.5197], ["O", "2a", 0.4995, 0.897, 0.2704]]}}, "values": {"formation_energy_eV_per_atom": -3.574, "energy_above_hull_meV_per_atom": 0, "band_gap_eV": 3.35, "gap_is_direct": true, "least_direct_gap_eV": 3.35, "density_g_per_cm3": 5.87, "volume_Å3_per_atom": 12.58, "magnetic_order_without_4f_moments": "none", "dimensions_of_bonding": 3, "is_polar": true, "nearest_neighbours_Å": {"Ti–O": 1.76, "Pr–O": 2.35}, "neighbours": {"Pr1": "7 O at 2.35 to 2.48 Å", "Pr2": "9 O at 2.36 to 2.77 Å [1 more O at 3.05 Å]", "Pr3": "9 O (8 at 2.39 to 2.63 and 1 at 2.96 Å) [3 more O at 3.18 to 3.20 Å]", "Pr4": "8 O at 2.42 to 2.71 Å [1 more O at 3.23 Å]", "Ti1, Ti3 and Ti4": "6 O (5 at 1.76 to 2.03 and 1 at 2.26 to 2.31 Å) [TiO₆ octahedron, uneven bonds, angles 78 to 104°]", "Ti2": "6 O at 1.84 to 2.25 Å [TiO₆ octahedron, uneven bonds, angles 82 to 102°]", "O1, O6, O9 and O12": "2 Ti at 1.92 to 2.03 Å (137 to 159° apart) and 2 Pr at 2.36 to 2.77 Å", "O2 and O13": "2 Ti (1 at 1.94 to 1.95 and 1 at 2.26 to 2.30 Å) and 3 Pr at 2.45 to 2.75 Å", "O3, O5 and O11": "1 Ti at 1.84 to 1.89 Å and 3 Pr at 2.43 to 2.56 Å", "O4 and O14": "2 Ti (1 at 1.81 to 1.82 and 1 at 2.25 to 2.31 Å) (149° apart) and 2 Pr at 2.60 to 2.71 Å", "O7": "2 Ti at 1.97 and 1.98 Å (162° apart) and 2 Pr at 2.49 and 2.96 Å", "O8": "2 Ti at 2.00 Å (146° apart) and 2 Pr at 2.39 and 2.44 Å", "O10": "1 Ti at 1.76 Å and 2 Pr at 2.35 and 2.42 Å"}, "shortest_distances_of_other_pairs_Å": {"Pr–Ti": 3.3, "Ti–Ti": 3.68, "Pr–Pr": 3.85}, "lowest_mixture_of_other_formulas": [{"formula": "Pr2Ti4O11", "space_group": "C2/c", "share_of_atoms": 0.515, "formation_energy_eV_per_atom": -3.494, "structure_is_by_analogy": true}, {"formula": "Pr2TiO5", "space_group": "Pnma", "share_of_atoms": 0.485, "formation_energy_eV_per_atom": -3.589, "structure_is_from": "the Materials Project"}], "energy_above_that_mixture_meV_per_atom": -33}, "notes_on_the_results": {"notes": ["Through its 7 to 9 O, each Pr shares faces with 0 to 2 Ti, edges with 4 to 5 Pr and 3 to 6 Ti, and corners with 1 to 5 Pr and 0 to 3 Ti. Through their 6 O, Ti1 and Ti4 each share a face with 1 Pr, edges with 5 Pr, and corners with 1 Pr and 6 Ti (Ti–O–Ti 137 to 162°). Through its 6 O, Ti2 shares a face with 1 Pr, edges with 5 Pr, and corners with 1 Pr and 4 Ti (Ti–O–Ti 141 to 159°). Through its 6 O, Ti3 shares a face with 1 Pr, edges with 4 Pr, and corners with 2 Pr and 4 Ti (Ti–O–Ti 137 to 159°).", "Learned potentials relaxed some other structures of this formula and put them higher, and DFT didn't calculate them, so one may still be lower. The nearest are in space groups Cmc2_1 and Fd-3m, and are estimated to lie about 15 and 55 meV per atom higher.", "The relaxed crystal is itself among the listed phases, one from the Materials Project, and the Materials Project or the COD lists a sample in its space group.", "No moments survive from a start with parallel spins.", "The band gap is direct, at Γ."]}, "run_times": {"relaxation_and_ground_state": ["The learned potential PET-OMat, first guess at the structure, which DFT may not use (44 atoms): 9 s on 4 vCPUs (Intel Xeon).", "Our DFT code, r²SCAN single point, 2 runs (44 atoms): 24 s (80 k-points) and 25 s (18 k-points, spin-polarised) on 16 vCPUs (AMD EPYC).", "Our DFT code, r²SCAN relaxation (44 atoms, 18 k-points, 8 steps): 26 s on 16 vCPUs (AMD EPYC).", "Our DFT code, r²SCAN single point with band energies, 2 runs (44 atoms, 18 k-points): 17 s (bands at 6 k-points) and 39 s (bands at 71 k-points) on 16 vCPUs (AMD EPYC).", "Together these used 36 vCPU-minutes."]}}